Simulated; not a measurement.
{"formula": "C3H6K2N10O4", "space_group": "P-1", "property": "refractive index and optical absorption", "method": {"name": "r²SCAN+rVV10 by independent particles, moved to HSE06's gap, without excitons, local fields, phonons or spin–orbit coupling", "program": "dft", "known_error": "In our tests on 54 crystals with direct gaps over 1.2 eV, it missed the refractive index measured below the gap by 3% on average, while Abbe numbers were about a quarter too high, and absorption near the edge was often only half the measured."}, "notes": ["Local fields, which are strong in a molecule or a molecular ion, would lower the index most along its bonds, and can halve the birefringence, though they hardly changed a carbonate's.", "Coordinates of k are in the reciprocal axes of the conventional cell.", "The remaining notes are on the crystal's structure and ground state.", "The gap in r²SCAN+rVV10 is typically 20 to 30% too narrow, by our tests."], "structure": {"cell": {"a": 6.879, "b": 9.235, "c": 9.97, "alpha": 110.67, "beta": 108.36, "gamma": 97.03}, "sites": [["K", "2i", 0.0036, 0.1706, 0.1575], ["K", "2i", 0.4227, 0.6151, 0.687], ["C", "2i", 0.1673, 0.4002, 0.9138], ["C", "2i", 0.2913, 0.5634, 0.0118], ["C", "2i", 0.474, 0.7705, 0.2093], ["O", "2i", 0.1135, 0.3831, 0.6576], ["O", "2i", 0.1706, 0.8135, 0.6323], ["O", "2i", 0.2323, 0.4949, 0.3548], ["O", "2i", 0.3353, 0.0832, 0.0811], ["N", "2i", -0.0038, 0.1573, 0.8375], ["N", "2i", 0.0156, 0.8255, 0.2893], ["N", "2i", 0.0925, 0.3264, 0.7569], ["N", "2i", 0.1071, 0.2935, 0.9639], ["N", "2i", 0.3383, 0.6723, 0.96], ["N", "2i", 0.349, 0.1847, 0.4283], ["N", "2i", 0.3839, 0.1585, 0.5346], ["N", "2i", 0.3728, 0.6192, 0.1694], ["N", "2i", 0.4116, 0.1132, 0.6395], ["N", "2i", 0.4595, 0.8086, 0.0903], ["H", "2i", 0.0619, 0.7533, 0.5264], ["H", "2i", 0.1033, 0.5287, 0.3581], ["H", "2i", 0.2354, 0.9119, 0.6309], ["H", "2i", 0.2708, 0.5389, 0.2869], ["H", "2i", 0.3836, 0.1091, 0.0081], ["H", "2i", 0.4001, 0.9985, 0.097]], "relaxed_in": "r²SCAN+rVV10", "starting_structure": "a calculated one from the Materials Cloud three-dimensional crystals database, as copied in the data set Massive Atomic Diversity"}, "values": {"refractive_index_at_long_wavelengths": 1.73, "electronic_permittivity": 3.01, "refractive_index_at_589_nm": 1.78, "refractive_index_at_589_nm_by_polarisation": {"at 18° from a": 1.48, "at 37° from b": 1.82, "at 13° from c": 1.99}, "birefringence_at_long_wavelengths": 0.453, "birefringence_at_589_nm": 0.504, "abbe_number": 23, "onset_of_direct_absorption_at_1_per_μm_eV": 4.21, "onset_above_band_gap_eV": 0.14, "onset_of_direct_absorption_at_10_per_μm_eV": 4.67, "direct_absorption_at_589_nm_per_μm": 0, "efficiency_of_an_ideal_solar_cell_0.5_μm_thick_by_direct_absorption_percent": 0.0}, "ground_state": {"method": "r²SCAN+rVV10", "program": "dft", "energy_above_hull_meV_per_atom": 297, "magnetic_order": "none"}, "notes_on_the_results": {"notes": ["Every transition is moved up by 0.98 eV, which makes the least direct gap 4.10 eV, as in HSE06. That is also its band gap, to within 0.02 eV.", "The transition across r²SCAN+rVV10's least direct gap, at the zone-boundary point k = (0.5, 0.5, −0.5), is forbidden or nearly so: its Kane energy 2|p|²/m is under 0.01 eV. The first transition at that point whose mean Kane energy is 1 eV or more lies 0.61 eV higher.", "Some polarisation reaches 1 per μm at 4.10 eV, and at 5.04 eV all of them do, a spread of 0.93 eV. The first polarisation lies at 34° from c and the last at 13° from a, 83° apart. In between, the strongest absorption falls back to 0.00 per μm, at 4.58 eV.", "Up to 11 eV, the mean ε₂, smoothed by 0.1 eV, has 6 peaks, of which the lowest in energy and the most prominent are 4.2 at 4.9 eV, 4.6 at 5.7 eV, 2.0 at 6.5 eV and 3.9 at 7.4 eV.", "The onsets share the error of HSE06's gap. In our tests on crystals other than halides to which it gave 4 to 6 eV, HSE06 missed 14 measured band gaps by 0.4 eV on average, nearly always too narrow, and 28 edges of absorption by as much, either way."]}, "run_times": {"this_property": ["HSE06 single point with band energies (50 atoms, 12 k-points, bands at 7 k-points): 38 s on 16 vCPUs (AMD EPYC).", "r²SCAN+rVV10 single point with independent-particle optics (50 atoms, 36 k-points, 237 bands, k·p interpolation between the k-points): 45 s on 16 vCPUs (AMD EPYC).", "r²SCAN+rVV10 single point with independent-particle optics (50 atoms, 36 k-points, 1 k-point for the optics, 72 empty bands): 40 s on 16 vCPUs (AMD EPYC).", "Together these used 33 vCPU-minutes."]}}